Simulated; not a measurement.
{"formula": "Sc4SbTeSe2", "space_group": "P2/m", "property": "relaxed structure and formation energy", "method": {"name": "r²SCAN", "program": "dft", "known_error": "On compounds other than oxides and halides in our tests, it missed measured formation enthalpies by 0.06 eV per atom and volumes by 1.6% on average. Its competing phases and elements may have used any of our builds. Put on one zero, their energies agreed within 0.13 meV per atom in nine of ten, but about one magnetic run in fifty ended in another state."}, "notes": ["A learned potential took the relaxation's first steps, and DFT finished it. No distortion of lower symmetry was looked for, except any that an order of spins or orbitals brings, so the crystal may be unstable against one.", "The values with spin–orbit coupling rest on a further run, with no atom moved. All the others leave it out.", "The hull is built from a list of measured and predicted phases of these elements, in the same method. Most of those were relaxed by a learned potential and then loosely by DFT, which in a few left the potential's cell as it was.", "In our tests the cohesive energies of 22 transition metals missed by 0.4 eV per atom on average, and a compound carries its elements' errors in proportion.", "The states at the Fermi level are averaged over about 0.1 eV.", "A label such as Sc1 counts that element's sites, in the structure's order.", "Our list of phases has no other structure of this formula, so none was compared."], "values": {"formation_energy_eV_per_atom": -1.504, "energy_above_hull_meV_per_atom": 49, "cohesive_energy_eV_per_atom": 4.75, "band_gap_eV": 0.0, "states_at_fermi_level_per_eV_per_atom": 0.53, "unenhanced_sommerfeld_coefficient_mJ_per_K2_per_mol_of_atoms": 1.24, "density_g_per_cm3": 5.34, "volume_Å3_per_atom": 22.81, "magnetic_order": "none", "formation_energy_with_spin_orbit_eV_per_atom": -1.501, "band_gap_with_spin_orbit_eV": 0.0, "states_at_fermi_level_with_spin_orbit_per_eV_per_atom": 0.53, "dimensions_of_bonding": 3, "is_polar": false, "nearest_neighbours_Å": {"Sc–Se": 2.7, "Sc–Sb": 2.9, "Sc–Te": 2.97}, "neighbours": {"Sc1": "3 Se (2 at 2.70 and 1 at 2.78 Å), 1 Sb at 2.91 Å, 2 Te at 2.98 Å and 3 Sc (1 at 3.64 and 2 at 3.75 Å)", "Sc2": "3 Se (1 at 2.71 and 2 at 2.78 Å), 2 Sb at 2.90 Å and 1 Te at 2.97 Å [ScSe₃Te, with angles of 89, 92, 94 and 177°]", "Sb": "6 Sc (4 at 2.90 and 2 at 2.91 Å) [octahedron, angles 84 to 96°]", "Te": "6 Sc (2 at 2.97 and 4 at 2.98 Å)", "Se1": "6 Sc (4 at 2.70 and 2 at 2.71 Å)", "Se2": "6 Sc at 2.78 Å"}, "shortest_distances_of_other_pairs_Å": {"Sb–Sb": 3.99}, "lowest_mixture_of_other_formulas": [{"formula": "ScSe", "space_group": "P6_3/mmc", "share_of_atoms": 0.5, "formation_energy_eV_per_atom": -1.836, "structure_is_by_analogy": true}, {"formula": "Sc2SbTe", "space_group": "P6_3/mmc", "share_of_atoms": 0.5, "formation_energy_eV_per_atom": -1.27, "structure_is_by_analogy": true}], "energy_above_that_mixture_meV_per_atom": 49}, "structure": {"cell": {"a": 6.941, "b": 3.99, "c": 6.976, "beta": 109.22}, "sites": [["Sc", "2m", 0.2316, 0, 0.7203], ["Sc", "2n", 0.2481, 0.5, 0.2713], ["Sb", "1a", 0, 0, 0], ["Te", "1e", 0.5, 0.5, 0], ["Se", "1f", 0, 0.5, 0.5], ["Se", "1g", 0.5, 0, 0.5]], "relaxed_in": "r²SCAN", "before_relaxation": {"source": "a calculated one from the Alexandria database", "space_group": "P2/m", "cell": {"a": 6.934, "b": 3.991, "c": 7.017, "beta": 109.08}, "sites": [["Sc", "2m", 0.2313, 0, 0.7189], ["Sc", "2n", 0.2501, 0.5, 0.2736], ["Sb", "1a", 0, 0, 0], ["Te", "1e", 0.5, 0.5, 0], ["Se", "1f", 0, 0.5, 0.5], ["Se", "1g", 0.5, 0, 0.5]]}}, "notes_on_the_results": {"notes": ["Through its 2 Te and 3 Se, Sc1 shares edges with 8 Sc, and corners with 9 Sc (Sc–Se/Te–Sc 92 to 180°). Through its 1 Te and 3 Se, Sc2 shares edges with 5 Sc, and corners with 10 Sc (Sc–Se/Te–Sc 92 to 180°). That count leaves out Sb.", "The formation energy is relative to hcp Sc (ferromagnetic in r²SCAN, unlike the real metal; the moments lower that metal by about 40 meV per Sc atom), rhombohedral Sb, trigonal Te and trigonal Se.", "The ScSe in the mixture lies 33 meV per atom below a measured form, which is in space group Fm-3m (COD 1537916).", "No lower state came from starting with parallel or opposed spins."]}, "run_times": {"relaxation_and_ground_state": ["The learned potential PET-MAD, first guess at the structure, which DFT may not use (8 atoms): 10 s on 4 vCPUs (AMD EPYC).", "r²SCAN single point, 9 runs (8 atoms): from 17 s to 32 s (both of those: 168 k-points, spin-polarised, light settings) on 4 vCPUs, summing to 3.4 min.", "r²SCAN single point, 3 runs: from 10 s (16 atoms, 100 k-points, spin-polarised, light settings) to 12 s (8 atoms, 480 k-points) on 16 vCPUs (AMD EPYC), summing to 33 s.", "r²SCAN relaxation (8 atoms, 240 k-points, 5 steps): 13 s on 16 vCPUs (AMD EPYC).", "r²SCAN single point with band energies (8 atoms, 250 k-points, bands at 324 k-points): 11 s on 16 vCPUs (AMD EPYC).", "r²SCAN single point with density of states (8 atoms, 120 k-points, 960-point k-mesh for the density of states): 11 s on 16 vCPUs (AMD EPYC).", "r²SCAN+SOC single point with density of states (8 atoms, 120 k-points, 960-point k-mesh for the density of states): 60 s on 16 vCPUs (AMD EPYC).", "Together these used 48 vCPU-minutes."]}}